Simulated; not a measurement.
{"material": "amorphous SiO₂/largely crystalline HfO₂ with an oxide layer of 75% Ce and 25% Lu", "family": "dipole layers between amorphous silica and largely crystalline hafnia", "design": {"dopant": "Lu", "codopant": "Ce", "share": 75}, "added_cations_1e14_per_cm2": {"Ce": 5.44, "Lu": 1.81}, "method": "Learned potentials made this structure. NEP89 quenched the two films, and PET-MAD relaxed them, and then, with every mass set to 25 u, melted the middle of the stack at 5000 K, held it at 3200 K for 4.5 ps, cooled it to 1400 K in 9 ps and then to 100 K, and relaxed it. r²SCAN at 500 eV (PAW, Γ point, dipole correction) then relaxed it for up to 12 steps, towards 0.12 eV/Å. Atoms tagged 0 stayed where the potentials put them, and those tagged 2 moved as one body. The undoped stacks' and crystalline oxides' values were calculated beforehand in the DFT code, with the same PAW files. A threshold shift is the vacuum step of a blank, which is the same stack with a layer of HfO₂, less this stack's.", "check_against_measurements": "This method missed its check: for six elements, differences between mean shifts were 0.32 V off, where 0.25 was allowed and predicting no change gives 0.44. That supports a large change's direction, and not its size. The other quantities are unchecked. No measured shift was compared for Ce. No measured shift was compared for Lu.", "limits": "There is no silicon channel, gate metal or fixed charge, and the layer was put at the interface by hand. The potentials have no explicit long-range electrostatics. PET-MAD's energies favour large dipoles more than r²SCAN's do, so it probably exaggerates differences between layers. The slab's free faces can set its gap. The melt's height is fixed by an assumed volume for each oxide, which the added thickness mostly repeats.", "note": "This is one small glass. Its step scatters from glass to glass by 0.6 to 1.2 V, depending on the layer, so only the mean of many is a prediction. A state's shares are as the DFT code divides it among the atoms, and another division would give other shares.", "zero_of_the_shifts": "The blank only adds HfO₂ to HfO₂, which should shift nothing, yet its vacuum step lies 0.26 ± 0.05 V from that of the stack with no layer, for an unknown cause. So the zero of these shifts is unsure by about that much, and those from the blank were mostly more negative than the measured ones.", "threshold_shift_of_all_cells_V": {"mean": -0.427, "standard_error": 0.062, "cells": 127, "mean_from_the_stack_with_no_layer": -0.159}, "r2SCAN": {"vacuum_step_hafnia_less_silica_eV": -0.478, "slab_gap_eV": 1.038, "highest_filled_state_shares": {"Si": 0.0, "O": 0.94, "Hf": 0.03, "Ce": 0.02, "Lu": 0.0}, "lowest_empty_state_shares": {"Si": 0.0, "O": 0.04, "Hf": 0.0, "Ce": 0.96, "Lu": 0.0}, "threshold_shift_V": -1.354, "largest_force_left_eV_per_angstrom": 0.111, "dopants": {"Ce": {"effective_coordination_number": 5.07, "oxygen_bond_angstrom": 2.241, "share_of_its_oxygens_on_Si": 0.46, "share_of_its_oxygens_on_Hf": 0.54}, "Lu": {"effective_coordination_number": 4.73, "oxygen_bond_angstrom": 2.168, "share_of_its_oxygens_on_Si": 0.7, "share_of_its_oxygens_on_Hf": 0.2}}, "Si_O_Si_bridges": 39, "oxygens_on_one_Si": 19, "O_O_bonds": 0}, "structure_from_the_learned_potentials": {"cell_angstrom": [10.5, 10.5, 30.0], "elements": "Si O O O O Si O Si O O O O O O O O Si O O O O Si Si O Si Si Si Si O O O O O O O O O Si O O O Si Si O O O Si O Si Si Si Si O O Si O O O O O O O Si Si O O Si Si O Si O O Hf O O O Hf O O Hf O Hf Hf Hf O O O Hf Hf Hf O O O O O O O O O O O Hf O Hf Hf O O O Hf Hf O Hf O Hf O O O O O Hf Hf O O O O O Hf O O O O Hf Hf O Hf O O O O O O O Hf Hf O O Ce O Ce Lu Ce Ce O Ce O O O O O O O O Lu O O Ce O", "tags": "11111001100110100000000001110111011111111100100110011011011010110000000121211111112121121212121212212222112111111121222221222111221221112222122211111111111111111111111", "positions_angstrom": [[2.594, 9.739, 11.224], [7.117, 4.845, 12.301], [0.102, 7.863, 12.664], [2.398, 8.197, 10.856], [3.984, 10.409, 10.703], [8.188, 0.898, 7.138], [1.486, 5.811, 5.489], [6.537, 8.591, 13.16], [2.861, 6.167, 12.387], [5.612, 6.841, 7.486], [10.018, 4.666, 8.749], [8.674, 3.579, 10.637], [1.032, 7.509, 16.343], [2.063, 1.444, 8.109], [8.887, 8.875, 10.673], [3.98, 1.221, 6.161], [5.26, 0.381, 6.731], [0.76, 6.857, 7.805], [5.217, 0.581, 8.332], [10.128, 4.132, 6.242], [8.543, 2.496, 7.465], [6.962, 6.324, 8.284], [1.515, 7.2, 6.399], [6.756, 0.891, 6.326], [4.861, 9.972, 9.44], [2.635, 6.588, 10.808], [9.405, 2.12, 10.86], [7.499, 0.936, 12.704], [9.312, 0.175, 6.164], [6.758, 2.331, 13.008], [9.016, 6.267, 11.227], [3.983, 6.122, 10.093], [3.102, 7.544, 6.612], [9.183, 3.78, 17.942], [7.153, 4.006, 15.035], [2.474, 10.072, 12.806], [6.296, 9.444, 10.02], [8.536, 0.287, 15.504], [1.454, 0.052, 10.424], [10.248, 1.653, 9.536], [6.873, 5.52, 9.805], [6.565, 3.841, 13.573], [1.259, 4.335, 6.203], [4.125, 8.691, 8.747], [1.378, 5.818, 10.126], [7.865, 5.227, 7.419], [2.407, 1.551, 6.479], [8.043, 8.049, 12.999], [9.584, 2.265, 17.53], [0.943, 5.465, 8.626], [9.067, 4.085, 7.498], [7.794, 9.152, 9.479], [6.819, 0.654, 18.163], [0.387, 9.993, 8.028], [9.209, 7.778, 11.882], [8.183, 1.08, 11.235], [1.448, 0.438, 5.783], [6.412, 10.221, 12.738], [9.456, 5.587, 15.838], [7.754, 7.709, 8.717], [2.848, 3.559, 16.982], [8.077, 10.421, 8.483], [8.036, 5.03, 10.934], [3.894, 4.705, 17.549], [0.643, 8.482, 5.846], [5.111, 9.277, 6.407], [0.287, 9.986, 6.405], [4.492, 8.036, 7.29], [2.027, 2.975, 5.745], [0.948, 0.635, 9.03], [1.867, 4.512, 7.706], [8.602, 1.758, 16.343], [8.4, 9.873, 22.972], [0.596, 2.411, 17.037], [4.519, 9.866, 24.458], [1.864, 9.802, 17.345], [0.049, 1.462, 20.49], [4.135, 1.469, 18.246], [1.742, 1.139, 19.444], [2.159, 4.65, 20.378], [4.548, 9.733, 16.578], [3.106, 8.171, 16.949], [0.565, 1.112, 24.069], [10.499, 9.052, 17.008], [7.285, 1.124, 22.689], [6.919, 8.525, 19.001], [7.214, 4.551, 19.379], [5.817, 1.119, 24.083], [4.98, 8.392, 20.366], [3.157, 6.357, 22.978], [5.785, 2.433, 20.367], [1.71, 9.859, 24.497], [8.714, 6.326, 20.924], [4.52, 6.361, 24.46], [3.369, 9.807, 20.889], [1.712, 6.357, 24.497], [3.945, 4.625, 19.181], [6.965, 6.373, 24.51], [1.715, 2.858, 24.496], [8.556, 2.656, 20.813], [4.57, 4.617, 22.495], [0.568, 8.11, 24.074], [4.566, 1.114, 22.497], [0.567, 4.61, 24.072], [4.051, 1.132, 20.29], [5.489, 7.779, 12.281], [4.522, 2.869, 24.452], [5.99, 8.642, 14.675], [2.306, 1.332, 17.443], [8.641, 8.049, 19.859], [0.753, 5.318, 19.088], [6.477, 9.092, 17.041], [6.438, 7.136, 16.728], [9.228, 4.654, 19.914], [9.812, 1.124, 22.485], [2.946, 6.303, 20.952], [9.817, 8.118, 22.49], [4.57, 8.109, 22.5], [9.77, 9.873, 24.443], [5.816, 4.619, 24.085], [8.403, 6.373, 22.978], [4.165, 8.201, 18.614], [7.288, 8.121, 22.692], [6.965, 2.87, 24.505], [6.962, 9.87, 24.502], [8.522, 10.024, 20.823], [5.589, 4.626, 20.48], [5.741, 10.315, 20.475], [2.039, 1.109, 22.681], [9.771, 6.367, 24.451], [0.447, 3.346, 20.506], [8.401, 2.874, 22.974], [3.156, 9.86, 22.979], [8.469, 9.341, 16.453], [7.282, 1.048, 20.079], [9.432, 1.254, 18.803], [9.814, 4.621, 22.489], [2.043, 8.108, 22.688], [7.287, 4.626, 22.694], [2.039, 4.609, 22.683], [3.176, 2.916, 20.929], [9.773, 2.869, 24.445], [5.818, 8.117, 24.087], [3.155, 2.861, 22.974], [4.766, 1.923, 15.075], [6.812, 0.322, 15.584], [0.85, 1.006, 13.677], [2.373, 1.111, 15.318], [0.625, 5.197, 16.842], [5.091, 5.859, 11.808], [3.169, 3.526, 14.549], [7.56, 5.47, 16.979], [5.364, 4.309, 17.033], [6.011, 2.054, 16.751], [2.188, 2.586, 13.116], [8.896, 6.424, 18.438], [10.143, 8.837, 18.89], [3.224, 6.094, 17.069], [8.642, 0.59, 13.841], [10.332, 2.113, 12.168], [3.125, 8.326, 14.887], [5.005, 4.337, 13.424], [1.64, 7.08, 13.915], [5.767, 6.547, 20.65], [1.657, 5.128, 14.826], [4.311, 10.186, 14.488], [10.267, 0.031, 15.53]]}, "structure_after_r2SCAN": {"cell_angstrom": [10.5, 10.5, 30.0], "elements": "Si O O O O Si O Si O O O O O O O O Si O O O O Si Si O Si Si Si Si O O O O O O O O O Si O O O Si Si O O O Si O Si Si Si Si O O Si O O O O O O O Si Si O O Si Si O Si O O Hf O O O Hf O O Hf O Hf Hf Hf O O O Hf Hf Hf O O O O O O O O O O O Hf O Hf Hf O O O Hf Hf O Hf O Hf O O O O O Hf Hf O O O O O Hf O O O O Hf Hf O Hf O O O O O O O Hf Hf O O Ce O Ce Lu Ce Ce O Ce O O O O O O O O Lu O O Ce O", "tags": "11111001100110100000000001110111011111111100100110011011011010110000000121211111112121121212121212212222112111111121222221222111221221112222122211111111111111111111111", "positions_angstrom": [[2.56, 9.715, 11.175], [7.12, 4.832, 12.272], [0.092, 7.919, 12.569], [2.359, 8.194, 10.744], [3.954, 10.404, 10.688], [8.188, 0.898, 7.138], [1.486, 5.811, 5.489], [6.51, 8.596, 13.015], [2.909, 6.203, 12.3], [5.612, 6.841, 7.486], [10.018, 4.666, 8.749], [8.59, 3.597, 10.505], [0.934, 7.628, 16.087], [2.063, 1.444, 8.109], [8.884, 8.903, 10.646], [3.98, 1.221, 6.161], [5.26, 0.381, 6.731], [0.76, 6.857, 7.805], [5.217, 0.581, 8.332], [10.128, 4.132, 6.242], [8.543, 2.496, 7.465], [6.962, 6.324, 8.284], [1.515, 7.2, 6.399], [6.756, 0.891, 6.326], [4.861, 9.972, 9.44], [2.625, 6.59, 10.729], [9.352, 2.165, 10.763], [7.435, 0.939, 12.528], [9.312, 0.175, 6.164], [6.639, 2.306, 12.816], [8.987, 6.283, 11.187], [3.925, 6.115, 9.941], [3.102, 7.544, 6.612], [9.051, 3.939, 17.714], [7.004, 3.913, 14.928], [2.417, 9.994, 12.755], [6.291, 9.441, 9.999], [8.429, 0.383, 15.34], [1.404, 0.07, 10.447], [10.255, 1.68, 9.488], [6.826, 5.538, 9.798], [6.467, 3.794, 13.444], [1.259, 4.335, 6.203], [4.125, 8.691, 8.747], [1.343, 5.798, 10.136], [7.865, 5.227, 7.419], [2.407, 1.551, 6.479], [8.034, 8.078, 12.962], [9.486, 2.434, 17.296], [0.943, 5.465, 8.626], [9.067, 4.085, 7.498], [7.787, 9.155, 9.46], [6.723, 0.868, 17.955], [0.387, 9.993, 8.028], [9.184, 7.793, 11.834], [8.145, 1.093, 11.078], [1.448, 0.438, 5.783], [6.366, 10.214, 12.549], [9.295, 5.704, 15.597], [7.754, 7.709, 8.717], [2.749, 3.708, 16.745], [8.077, 10.421, 8.483], [8.011, 5.042, 10.903], [3.768, 4.872, 17.314], [0.643, 8.482, 5.846], [5.111, 9.277, 6.407], [0.287, 9.986, 6.405], [4.492, 8.036, 7.29], [2.027, 2.975, 5.745], [0.948, 0.635, 9.03], [1.867, 4.512, 7.706], [8.509, 1.88, 16.125], [8.264, 10.108, 22.72], [0.492, 2.605, 16.782], [4.383, 10.101, 24.206], [1.754, 9.941, 17.112], [-0.048, 1.651, 20.266], [4.032, 1.65, 17.994], [1.642, 1.342, 19.197], [2.042, 4.866, 20.139], [4.45, 9.941, 16.364], [3.027, 8.341, 16.751], [0.429, 1.347, 23.817], [10.396, 9.144, 16.821], [7.149, 1.359, 22.437], [6.884, 8.735, 18.879], [7.099, 4.81, 19.112], [5.681, 1.354, 23.83], [4.895, 8.618, 20.155], [3.021, 6.592, 22.726], [5.675, 2.665, 20.089], [1.574, 10.094, 24.244], [8.603, 6.529, 20.668], [4.383, 6.596, 24.208], [3.252, 10.024, 20.626], [1.576, 6.592, 24.245], [3.835, 4.826, 18.946], [6.829, 6.608, 24.258], [1.578, 3.093, 24.244], [8.431, 2.9, 20.563], [4.433, 4.852, 22.242], [0.432, 8.345, 23.821], [4.43, 1.349, 22.245], [0.43, 4.844, 23.82], [3.937, 1.356, 20.05], [5.554, 7.72, 12.103], [4.386, 3.104, 24.199], [5.901, 8.721, 14.494], [2.199, 1.491, 17.236], [8.625, 8.3, 19.711], [0.622, 5.476, 18.85], [6.345, 9.267, 16.965], [6.255, 7.333, 16.618], [9.127, 4.84, 19.699], [9.676, 1.359, 22.233], [2.799, 6.536, 20.69], [9.681, 8.353, 22.237], [4.434, 8.344, 22.248], [9.634, 10.108, 24.191], [5.68, 4.854, 23.832], [8.267, 6.608, 22.726], [4.209, 8.44, 18.338], [7.152, 8.356, 22.44], [6.829, 3.105, 24.252], [6.826, 10.106, 24.25], [8.45, 10.275, 20.592], [5.477, 4.848, 20.253], [5.638, 10.549, 20.252], [1.903, 1.344, 22.429], [9.635, 6.602, 24.199], [0.343, 3.527, 20.3], [8.265, 3.109, 22.722], [3.019, 10.095, 22.727], [8.343, 9.465, 16.309], [7.17, 1.28, 19.864], [9.347, 1.453, 18.583], [9.678, 4.856, 22.236], [1.907, 8.343, 22.436], [7.151, 4.861, 22.442], [1.903, 4.844, 22.431], [3.056, 3.133, 20.679], [9.637, 3.104, 24.193], [5.682, 8.352, 23.835], [3.019, 3.096, 22.722], [4.641, 2.034, 14.877], [6.701, 0.453, 15.386], [0.787, 1.004, 13.49], [2.23, 1.274, 15.104], [0.47, 5.324, 16.615], [5.096, 5.814, 11.623], [3.031, 3.589, 14.315], [7.435, 5.685, 16.83], [5.244, 4.513, 16.789], [5.948, 2.263, 16.516], [2.184, 2.52, 12.848], [8.848, 6.663, 18.162], [10.126, 9.04, 18.722], [3.075, 6.258, 16.86], [8.563, 0.602, 13.666], [10.2, 2.24, 12.116], [3.148, 8.413, 14.742], [4.926, 4.31, 13.234], [1.652, 7.18, 13.803], [5.628, 6.759, 20.432], [1.561, 5.187, 14.608], [4.329, 10.308, 14.294], [10.168, 0.134, 15.371]]}, "run_times": ["melt and quench of 2 cells with the learned potential PET-MAD, 64 runs (167 atoms): 2,022 to 11,481 s each on 4 vCPUs (AMD EPYC, Intel Xeon).", "r²SCAN relaxation, 128 runs (167 atoms): 419 to 11,751 s each on 16 vCPUs (AMD EPYC, Intel Xeon).", "HSE06 single point, 4 runs (167 atoms): 603 to 1,278 s each on 16 vCPUs (AMD EPYC, Intel Xeon)."]}